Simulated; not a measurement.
{"formula": "NiCuAu", "space_group": "Cmcm", "property": "Bader charges", "method": {"name": "r²SCAN, with Bader's analysis of the density", "program": "our DFT code", "known_error": "In our tests on over 100 crystals, our DFT code's and VASP's mean charges of an element differed by 0.01 e in the median, and by about 0.3 e at most, in perchlorates, where our DFT code's match a calculation with all the electrons."}, "notes": ["A Bader charge is not an oxidation state: in a salt it's usually smaller, and in an alloy it also counts how the atoms share the space.", "Our own script averages the atoms' charges, and gives any maximum of the density on a bond between two like atoms of a non-metal or metalloid to those atoms.", "Electrons between the atoms, as in an electride, count as an atom's unless the density has a maximum there.", "The values leave out spin–orbit coupling."], "caution": "The crystal's structure or ground state is in some doubt; see the notes after the results.", "structure": {"cell": {"a": 3.654, "b": 11.413, "c": 3.788}, "sites": [["Ni", "4c", 0, 0.2481, 0.25], ["Cu", "4c", 0, 0.5932, 0.25], ["Au", "4c", 0, 0.9097, 0.25]], "relaxed_in": "r²SCAN", "starting_structure": "a calculated one from the Alexandria database"}, "values": {"mean_charges_e": {"Ni": 0.16, "Cu": 0.28, "Au": -0.45}, "mean_basin_volumes_Å3": {"Ni": 11.0, "Cu": 10.9, "Au": 17.6}}, "ground_state": {"method": "r²SCAN", "program": "our DFT code", "energy_above_hull_meV_per_atom": 87, "magnetic_order": "ferromagnetic", "kind_of_order_is_decided_in_this_method": false}, "notes_on_the_results": {"notes": ["The remaining notes are on the crystal's structure and ground state.", "The magnetic order is undecided, since the lowest states are too close to rank with confidence. DFT often gives a metal weak moments that the real one lacks, so this one's may not be real."]}, "run_times": {"this_property": ["Our DFT code, r²SCAN single point with Bader charges (6 atoms, 1,344 k-points, spin-polarised): 51 s on 16 vCPUs (AMD EPYC)."]}}